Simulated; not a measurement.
{"material": "amorphous SiO₂/largely crystalline HfO₂ with an oxide layer of 75% Ba and 25% Tb", "family": "dipole layers between amorphous silica and largely crystalline hafnia", "design": {"dopant": "Tb", "codopant": "Ba", "share": 75}, "added_cations_1e14_per_cm2": {"Ba": 5.44, "Tb": 1.81}, "method": "Learned potentials made this structure. NEP89 quenched the two films, and PET-MAD relaxed them, and then, with every mass set to 25 u, melted the middle of the stack at 5000 K, held it at 3200 K for 4.5 ps, cooled it to 1400 K in 9 ps and then to 100 K, and relaxed it. r²SCAN in our DFT code at 500 eV (PAW, Γ point, dipole correction) then relaxed it for up to 12 steps, towards 0.12 eV/Å. Atoms tagged 0 stayed where the potentials put them, and those tagged 2 moved as one body. The undoped stacks' and crystalline oxides' values were calculated beforehand in our DFT code, with the same PAW files. A threshold shift is the vacuum step of a blank, which is the same stack with a layer of HfO₂, less this stack's. The learned potential is poor for open 4f shells, so it melted Y in place of Tb, and only the DFT relaxation tells the two apart. There Tb is trivalent, with its 4f electrons held in the core, so their levels are left out of the gap.", "check_against_measurements": "This method missed its check: for six elements, differences between mean shifts were 0.32 V off, where 0.25 was allowed and predicting no change gives 0.44. That supports a large change's direction, and not its size. The other quantities are unchecked. No measured shift was compared for Ba. No measured shift was compared for Tb.", "limits": "There is no silicon channel, gate metal or fixed charge, and the layer was put at the interface by hand. The potentials have no explicit long-range electrostatics. PET-MAD's energies favour large dipoles more than r²SCAN's do, so it probably exaggerates differences between layers. The slab's free faces can set its gap. The melt's height is fixed by an assumed volume for each oxide, which the added thickness mostly repeats.", "note": "This is one small glass. Its step scatters from glass to glass by 0.6 to 1.2 V, depending on the layer, so only the mean of many is a prediction. A state's shares are as our DFT code divides it among the atoms, and another division would give other shares.", "caution": "Some of these results are doubtful; see the notes after them.", "zero_of_the_shifts": "The blank only adds HfO₂ to HfO₂, which should shift nothing, yet its vacuum step lies 0.26 ± 0.05 V from that of the stack with no layer, for an unknown cause. So the zero of these shifts is unsure by about that much, and those from the blank were mostly more negative than the measured ones.", "threshold_shift_of_all_cells_V": {"mean": -1.059, "standard_error": 0.084, "cells": 127, "mean_from_the_stack_with_no_layer": -0.798}, "r2SCAN": {"vacuum_step_hafnia_less_silica_eV": -0.261, "slab_gap_eV": 4.328, "highest_filled_state_shares": {"O": 0.95, "Si": 0.0, "Hf": 0.04, "Ba": 0.0, "Tb": 0.0}, "lowest_empty_state_shares": {"O": 0.62, "Si": 0.32, "Hf": 0.02, "Ba": 0.03, "Tb": 0.01}, "threshold_shift_V": -1.358, "largest_force_left_eV_per_angstrom": 0.084, "dopants": {"Ba": {"effective_coordination_number": 5.61, "oxygen_bond_angstrom": 2.719, "share_of_its_oxygens_on_Si": 0.71, "share_of_its_oxygens_on_Hf": 0.36}, "Tb": {"effective_coordination_number": 5.82, "oxygen_bond_angstrom": 2.278, "share_of_its_oxygens_on_Si": 0.18, "share_of_its_oxygens_on_Hf": 0.91}}, "Si_O_Si_bridges": 45, "oxygens_on_one_Si": 8, "O_O_bonds": 0}, "structure_from_the_learned_potentials": {"cell_angstrom": [10.5, 10.5, 30.0], "elements": "O O O O O O Si Si O Si Si O Si Si O O O Si O O O O O Si O Si O O O O O O Si O O Si Si Si O Si O O O O Si O O O Si O O Si Si Si O Si O O O Si O Si O O O Si O O O Si O O O Hf O Hf O O Hf O O O O O Hf Hf O O O O O O Hf O Hf O O O O Hf O O O O O O Hf Hf Hf Hf O O Hf O O O Hf Hf O O O Hf O O O Hf Hf Hf O Hf O O O Hf Hf O O Hf O O O O O Hf O O Ba Ba Ba O Ba Ba Tb O Tb O Ba O O O O", "tags": "01001011010111000000111110000110010111011001010100001110001000111111111121122112221212221211211211112221111212112222212221212222212112111211211111111111111111111", "positions_angstrom": [[6.141, 8.973, 7.6], [9.733, 4.858, 11.951], [9.391, 1.949, 9.36], [10.166, 5.298, 6.554], [1.022, 7.878, 10.213], [6.963, 2.756, 8.712], [8.368, 3.206, 9.475], [2.331, 10.332, 13.423], [1.742, 6.793, 5.782], [4.71, 8.623, 10.657], [8.683, 5.002, 7.16], [8.664, 0.342, 11.495], [7.89, 4.746, 12.072], [4.856, 8.79, 16.501], [5.403, 3.307, 6.755], [3.148, 7.397, 7.959], [1.824, 9.548, 8.283], [3.17, 6.574, 6.554], [3.683, 3.306, 8.732], [4.172, 9.455, 9.349], [5.573, 9.553, 11.63], [7.47, 3.977, 13.442], [8.522, 8.766, 13.236], [3.036, 3.933, 10.157], [5.59, 7.339, 10.224], [0.199, 6.823, 6.304], [8.494, 9.266, 6.876], [4.538, 7.1, 5.826], [6.724, 8.22, 5.305], [3.287, 2.775, 11.286], [3.765, 2.879, 13.932], [7.877, 6.436, 6.939], [0.592, 8.653, 8.87], [1.472, 4.418, 10.317], [10.077, 9.801, 9.353], [9.021, 0.4, 9.889], [1.829, 7.851, 11.611], [5.433, 9.566, 13.452], [7.638, 0.006, 9.114], [7.57, 7.472, 13.629], [3.8, 9.584, 17.452], [3.407, 5.007, 6.806], [8.854, 4.558, 8.734], [1.362, 6.416, 12.229], [5.357, 8.448, 6.243], [7.91, 6.367, 12.531], [4.016, 9.436, 6.585], [3.921, 10.249, 13.136], [8.147, 7.855, 6.094], [7.968, 3.675, 6.475], [6.979, 1.038, 6.767], [7.304, 10.127, 7.588], [2.626, 2.719, 12.832], [5.366, 5.755, 10.21], [6.727, 0.189, 13.442], [4.506, 4.257, 7.721], [0.11, 7.644, 7.706], [5.345, 5.358, 8.635], [6.018, 7.986, 13.576], [3.329, 9.028, 8.034], [9.567, 7.525, 5.326], [6.842, 2.643, 7.103], [8.078, 3.354, 11.033], [9.221, 0.598, 14.206], [3.412, 7.96, 11.39], [8.347, 10.404, 13.091], [3.874, 5.233, 10.646], [6.357, 8.817, 17.26], [6.401, 4.986, 11.152], [0.816, 4.932, 11.752], [1.499, 9.098, 12.637], [1.856, 1.285, 12.843], [10.346, 3.609, 24.693], [3.233, 9.186, 19.435], [1.399, 10.268, 19.056], [10.344, 10.3, 23.168], [5.094, 9.181, 22.881], [3.452, 4.534, 17.255], [8.766, 6.426, 20.575], [5.094, 6.459, 22.682], [5.095, 3.93, 22.872], [6.842, 3.61, 24.691], [5.04, 3.441, 19.271], [8.594, 9.185, 22.875], [5.147, 1.754, 20.622], [6.844, 5.048, 23.162], [10.347, 6.416, 24.633], [10.342, 1.166, 24.645], [6.916, 2.703, 20.769], [1.593, 9.18, 22.876], [1.15, 6.319, 15.787], [10.392, 5.275, 21.047], [1.593, 7.707, 24.265], [3.311, 0.054, 20.959], [3.096, 3.894, 19.229], [8.595, 3.935, 22.879], [1.716, 2.5, 18.717], [4.216, 7.278, 16.297], [7.995, 8.086, 19.605], [6.652, 9.723, 19.216], [5.102, 1.209, 22.684], [8.594, 6.462, 22.679], [3.341, 8.856, 24.695], [8.542, 0.203, 18.947], [3.277, 5.233, 20.795], [3.216, 2.526, 20.775], [6.9, 4.131, 18.862], [1.594, 2.461, 24.27], [10.062, 9.304, 19.222], [5.094, 7.709, 24.268], [9.619, 8.512, 17.471], [8.529, 2.82, 18.878], [10.346, 5.046, 23.162], [3.345, 6.413, 24.637], [1.599, 6.457, 22.679], [10.342, 8.857, 24.692], [3.344, 10.294, 23.167], [2.528, 6.311, 17.091], [6.843, 6.416, 24.636], [6.844, 8.858, 24.694], [8.595, 1.214, 22.684], [1.538, 1.296, 20.512], [1.596, 3.928, 22.875], [10.264, 3.264, 16.85], [3.345, 3.607, 24.692], [3.345, 5.046, 23.162], [8.593, 7.712, 24.264], [5.096, 2.462, 24.266], [3.347, 1.165, 24.636], [8.595, 1.562, 20.567], [1.59, 1.208, 22.687], [6.858, 0.099, 21.048], [6.182, 6.002, 18.489], [6.844, 10.3, 23.169], [10.349, 3.758, 18.72], [3.076, 7.81, 20.898], [5.159, 8.558, 19.712], [8.595, 2.462, 24.27], [5.387, 0.754, 18.918], [10.244, 0.063, 21.029], [6.849, 1.167, 24.644], [10.438, 7.765, 20.44], [8.873, 5.431, 18.749], [1.587, 6.552, 20.479], [10.408, 2.563, 20.502], [1.441, 5.197, 18.828], [3.027, 1.41, 16.501], [0.048, 8.622, 15.112], [5.873, 1.978, 11.668], [6.996, 5.441, 20.977], [9.951, 4.599, 14.789], [5.445, 4.792, 15.173], [5.108, 6.57, 20.45], [5.106, 9.662, 15.153], [7.824, 7.124, 17.431], [1.48, 3.91, 12.883], [8.224, 1.595, 16.491], [6.831, 3.694, 16.93], [7.964, 6.926, 15.133], [1.961, 10.25, 14.967], [2.134, 7.6, 18.603]]}, "structure_after_r2SCAN": {"cell_angstrom": [10.5, 10.5, 30.0], "elements": "O O O O O O Si Si O Si Si O Si Si O O O Si O O O O O Si O Si O O O O O O Si O O Si Si Si O Si O O O O Si O O O Si O O Si Si Si O Si O O O Si O Si O O O Si O O O Si O O O Hf O Hf O O Hf O O O O O Hf Hf O O O O O O Hf O Hf O O O O Hf O O O O O O Hf Hf Hf Hf O O Hf O O O Hf Hf O O O Hf O O O Hf Hf Hf O Hf O O O Hf Hf O O Hf O O O O O Hf O O Ba Ba Ba O Ba Ba Tb O Tb O Ba O O O O", "tags": "01001011010111000000111110000110010111011001010100001110001000111111111121122112221212221211211211112221111212112222212221212222212112111211211111111111111111111", "positions_angstrom": [[6.141, 8.973, 7.6], [9.74, 4.852, 11.917], [9.391, 1.949, 9.36], [10.166, 5.298, 6.554], [1.052, 7.839, 10.168], [6.963, 2.756, 8.712], [8.369, 3.197, 9.461], [2.362, 10.31, 13.318], [1.742, 6.793, 5.782], [4.741, 8.599, 10.623], [8.683, 5.002, 7.16], [8.67, 0.367, 11.462], [7.892, 4.743, 12.005], [4.843, 8.687, 16.297], [5.403, 3.307, 6.755], [3.148, 7.397, 7.959], [1.824, 9.548, 8.283], [3.17, 6.574, 6.554], [3.683, 3.306, 8.732], [4.172, 9.455, 9.349], [5.641, 9.534, 11.554], [7.462, 4.0, 13.38], [8.529, 8.732, 13.087], [3.019, 3.919, 10.138], [5.614, 7.31, 10.198], [0.199, 6.823, 6.304], [8.494, 9.266, 6.876], [4.538, 7.1, 5.826], [6.724, 8.22, 5.305], [3.268, 2.746, 11.237], [3.788, 2.823, 13.834], [7.877, 6.436, 6.939], [0.592, 8.653, 8.87], [1.457, 4.402, 10.275], [10.077, 9.801, 9.353], [9.023, 0.405, 9.875], [1.869, 7.81, 11.559], [5.446, 9.549, 13.33], [7.638, 0.006, 9.114], [7.572, 7.442, 13.455], [3.817, 9.484, 17.262], [3.407, 5.007, 6.806], [8.854, 4.558, 8.734], [1.395, 6.387, 12.186], [5.357, 8.448, 6.243], [7.896, 6.381, 12.306], [4.016, 9.436, 6.585], [3.946, 10.281, 12.968], [8.147, 7.855, 6.094], [7.968, 3.675, 6.475], [6.979, 1.038, 6.767], [7.304, 10.127, 7.588], [2.608, 2.677, 12.772], [5.346, 5.732, 10.21], [6.758, 0.16, 13.4], [4.506, 4.257, 7.721], [0.11, 7.644, 7.706], [5.345, 5.358, 8.635], [6.026, 7.958, 13.46], [3.329, 9.028, 8.034], [9.567, 7.525, 5.326], [6.842, 2.643, 7.103], [8.096, 3.352, 11.012], [9.281, 0.509, 14.125], [3.455, 7.919, 11.36], [8.364, 10.367, 13.021], [3.85, 5.222, 10.637], [6.362, 8.696, 16.999], [6.355, 4.908, 11.126], [0.821, 4.91, 11.722], [1.528, 9.084, 12.529], [1.828, 1.256, 12.773], [10.362, 3.496, 24.413], [3.224, 9.066, 19.204], [1.413, 10.166, 18.809], [10.36, 10.187, 22.887], [5.111, 9.068, 22.6], [3.45, 4.437, 16.998], [8.784, 6.332, 20.314], [5.11, 6.346, 22.401], [5.111, 3.817, 22.591], [6.858, 3.497, 24.41], [5.052, 3.337, 19.0], [8.61, 9.072, 22.595], [5.168, 1.644, 20.343], [6.86, 4.935, 22.881], [10.363, 6.303, 24.353], [10.358, 1.053, 24.364], [6.919, 2.594, 20.528], [1.61, 9.067, 22.596], [1.112, 6.214, 15.574], [10.403, 5.157, 20.756], [1.61, 7.594, 23.984], [3.344, -0.039, 20.68], [3.112, 3.791, 18.984], [8.611, 3.822, 22.598], [1.727, 2.404, 18.488], [4.183, 7.196, 16.072], [7.997, 7.978, 19.348], [6.665, 9.62, 18.944], [5.118, 1.096, 22.403], [8.61, 6.349, 22.398], [3.357, 8.743, 24.415], [8.562, 0.093, 18.689], [3.282, 5.128, 20.533], [3.24, 2.425, 20.52], [6.923, 4.026, 18.637], [1.61, 2.348, 23.989], [10.087, 9.204, 18.978], [5.11, 7.596, 23.987], [9.627, 8.431, 17.223], [8.545, 2.72, 18.67], [10.363, 4.933, 22.881], [3.361, 6.3, 24.356], [1.615, 6.344, 22.398], [10.359, 8.744, 24.412], [3.36, 10.181, 22.886], [2.49, 6.194, 16.864], [6.86, 6.303, 24.356], [6.861, 8.745, 24.413], [8.612, 1.101, 22.404], [1.561, 1.196, 20.251], [1.612, 3.815, 22.594], [10.275, 3.134, 16.679], [3.362, 3.494, 24.412], [3.361, 4.933, 22.882], [8.61, 7.599, 23.983], [5.112, 2.349, 23.986], [3.363, 1.052, 24.356], [8.6, 1.443, 20.315], [1.606, 1.094, 22.406], [6.86, -0.012, 20.768], [6.17, 5.885, 18.191], [6.861, 10.187, 22.888], [10.365, 3.652, 18.532], [3.092, 7.698, 20.655], [5.166, 8.475, 19.457], [8.611, 2.349, 23.99], [5.472, 0.697, 18.598], [10.248, -0.052, 20.757], [6.865, 1.054, 24.364], [10.448, 7.656, 20.182], [8.886, 5.332, 18.489], [1.597, 6.447, 20.226], [10.422, 2.445, 20.281], [1.455, 5.101, 18.564], [3.174, 1.345, 16.334], [0.097, 8.54, 14.918], [5.855, 2.082, 11.804], [7.02, 5.319, 20.682], [9.85, 4.505, 14.713], [5.44, 4.823, 15.112], [5.116, 6.463, 20.167], [5.049, 9.626, 14.988], [7.858, 7.012, 17.191], [1.474, 3.87, 12.836], [8.244, 1.454, 16.341], [6.903, 3.601, 16.698], [7.987, 6.834, 14.916], [2.019, 10.176, 14.859], [2.118, 7.499, 18.361]]}, "notes_on_the_results": {"known_limit": "Where our DFT code holds a lanthanide's 4f shell in the core, it uses pslibrary's PAW files with an added f projector. That projector was set by agreement with VASP, so a repeat in VASP isn't wholly independent. "}, "run_times": ["melt and quench of 2 cells with the learned potential PET-MAD, 64 runs (161 atoms): 2,252 to 5,806 s each on 4 vCPUs (AMD EPYC, Intel Xeon).", "r²SCAN relaxation in our DFT code, 127 runs (161 atoms): 147 to 1,047 s each on 16 vCPUs (AMD EPYC, Intel Xeon).", "HSE06 single point in our DFT code, 4 runs (161 atoms): 501 to 868 s each on 16 vCPUs (AMD EPYC, Intel Xeon)."]}